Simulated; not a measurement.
{"formula": "CaHgCdF6", "space_group": "P4_2nm", "property": "band gap", "method": {"name": "HSE06, without phonons or spin–orbit coupling, but for the values that name the coupling", "program": "dft"}, "notes": ["HSE06's band edges were sought on its k-mesh, at points where the ground state's bands lie at or near their edges, and where its own levels pointed to a narrower gap. So a place that symmetry doesn't fix is usually taken from those bands, and is only rough.", "The change that spin–orbit coupling makes to the gap is from HSE06 made self-consistent with it.", "Coordinates of k are in the reciprocal axes of the conventional cell."], "values": {"band_gap_eV": 4.47, "gap_type": "indirect", "valence_top_at": "near k = (0.23, 0.23, 0)", "conduction_bottom_at": "Γ", "least_direct_gap_eV": 4.79, "least_direct_gap_at": "Γ", "band_gap_with_spin_orbit_eV": 4.36, "least_direct_gap_with_spin_orbit_eV": 4.67}, "structure": {"cell": {"a": 5.158, "c": 10.782}, "sites": [["Ca", "2a", 0, 0, 0], ["Hg", "2a", 0, 0, 0.3329], ["Cd", "2a", 0, 0, 0.6664], ["F", "4c", 0.1888, 0.1888, 0.832], ["F", "4c", 0.1933, 0.1933, 0.505], ["F", "4c", 0.1966, 0.1966, 0.1622]], "relaxed_in": "r²SCAN", "starting_structure": "a calculated one from the Alexandria database"}, "ground_state": {"method": "r²SCAN", "program": "dft", "energy_above_hull_meV_per_atom": 64, "band_gap_eV": 3.11, "band_gap_with_spin_orbit_eV": 3.0, "magnetic_order": "none"}, "notes_on_the_results": {"on_the_method": {"known_error": "In our tests on ten ionic halides to which it gave 4 to 6 eV, HSE06 was 1.1 to 2.6 eV narrower than the measured band gap."}}, "run_times": {"this_property": ["HSE06 single point with band energies, 2 runs (18 atoms, 16 k-points): 21 s (bands at 2 k-points) and 64 s (bands at 4 k-points) on 16 vCPUs (Intel Xeon).", "HSE06+SOC single point with band energies (18 atoms, 16 k-points, bands at 2 k-points): 60 s on 32 vCPUs (AMD EPYC).", "Together these used 55 vCPU-minutes."]}}